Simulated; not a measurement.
{"formula": "NbNi14Zn", "space_group": "P4/mmm", "property": "relaxed structure and formation energy", "method": {"name": "r²SCAN", "program": "dft", "known_error": "On magnetic metals in our tests, it missed measured formation enthalpies by 0.08 eV per atom and volumes by 2% on average. Its competing phases and elements may have used any of our builds. Put on one zero, their energies agreed within 0.13 meV per atom in nine of ten, but about one magnetic run in fifty ended in another state."}, "notes": ["A learned potential took the relaxation's first steps, and DFT finished it. No distortion of lower symmetry was looked for, except any that an order of spins or orbitals brings, so the crystal may be unstable against one.", "The hull is built from a list of measured and predicted phases of these elements, in the same method. Most of those were relaxed by a learned potential and then loosely by DFT, which in a few left the potential's cell as it was.", "In our tests the cohesive energies of 22 transition metals missed by 0.4 eV per atom on average, and a compound carries its elements' errors in proportion.", "The states at the Fermi level are averaged over about 0.1 eV.", "A label such as Ni1 counts that element's sites, in the structure's order.", "The formation energy is relative to bcc Nb, ferromagnetic fcc Ni and hcp Zn.", "Our list of phases has no other structure of this formula, so none was compared.", "r²SCAN can give a metal moments that are too large, or that the real one lacks, and can choose the wrong order."], "values": {"formation_energy_eV_per_atom": -0.063, "energy_above_hull_meV_per_atom": 53, "cohesive_energy_eV_per_atom": 4.63, "band_gap_eV": 0.0, "states_at_fermi_level_per_eV_per_atom": 0.99, "unenhanced_sommerfeld_coefficient_mJ_per_K2_per_mol_of_atoms": 2.34, "density_g_per_cm3": 9.21, "volume_Å3_per_atom": 11.05, "magnetic_order": "ferromagnetic", "kind_of_order_is_decided_in_this_method": true, "net_moment_μB_per_formula_unit": 6.99, "dimensions_of_bonding": 3, "is_polar": false, "nearest_neighbours_Å": {"Ni–Ni": 2.45, "Nb–Ni": 2.5, "Ni–Zn": 2.5}, "neighbours": {"Nb": "12 Ni (4 at 2.50 and 8 at 2.55 Å) [cuboctahedron]", "Ni1, Ni2 and Ni3": "12 Ni at 2.45 to 2.50 Å [cuboctahedron]", "Ni4": "2 Nb at 2.50 Å, 2 Zn at 2.50 Å and 8 Ni at 2.54 Å [cuboctahedron]", "Ni5": "10 Ni at 2.45 to 2.54 Å, 1 Zn at 2.53 Å and 1 Nb at 2.55 Å [cuboctahedron]", "Zn": "12 Ni (4 at 2.50 and 8 at 2.53 Å) [cuboctahedron]"}, "shortest_distances_of_other_pairs_Å": {"Nb–Zn": 3.54}, "lowest_mixture_of_other_formulas": [{"formula": "NbNi6Zn", "space_group": "P4/mmm", "share_of_atoms": 0.5, "formation_energy_eV_per_atom": -0.231, "structure_is_from": "OQMD"}, {"formula": "Ni", "share_of_atoms": 0.5}], "energy_above_that_mixture_meV_per_atom": 53}, "structure": {"cell": {"a": 5.004, "c": 7.061}, "sites": [["Nb", "1a", 0, 0, 0], ["Ni", "1b", 0, 0, 0.5], ["Ni", "1d", 0.5, 0.5, 0.5], ["Ni", "2e", 0, 0.5, 0.5], ["Ni", "2f", 0, 0.5, 0], ["Ni", "8r", 0.2515, 0.2515, 0.2583], ["Zn", "1c", 0.5, 0.5, 0]], "relaxed_in": "r²SCAN", "before_relaxation": {"source": "a calculated one from the Alexandria database", "space_group": "P4/mmm", "cell": {"a": 5.067, "c": 7.13}, "sites": [["Nb", "1a", 0, 0, 0], ["Ni", "1b", 0, 0, 0.5], ["Ni", "1d", 0.5, 0.5, 0.5], ["Ni", "2e", 0, 0.5, 0.5], ["Ni", "2f", 0, 0.5, 0], ["Ni", "8r", 0.2514, 0.2514, 0.258], ["Zn", "1c", 0.5, 0.5, 0]]}}, "run_times": {"relaxation_and_ground_state": ["The learned potential PET-OMat, first guess at the structure, which DFT may not use (16 atoms): 11 s on 4 vCPUs (Intel Xeon).", "r²SCAN single point, 11 runs (16 atoms): from 26 s (256 k-points, light settings) to 82 s (256 k-points, spin-polarised, light settings) on 4 vCPUs (Intel Xeon), summing to 9.7 min.", "r²SCAN single point, 5 runs: from 30 s (16 atoms, 1,210 k-points) to 3.4 min (32 atoms, 588 k-points, spin-polarised) on 16 vCPUs (Intel Xeon), summing to 6.4 min.", "r²SCAN relaxation, 3 runs: from 15 s (16 atoms, 216 k-points, 5 steps) to 4.7 min (32 atoms, 588 k-points, spin-polarised, 4 steps) on 16 vCPUs (Intel Xeon), summing to 5.3 min.", "r²SCAN single point with band energies (16 atoms, 1,176 k-points, bands at 144 k-points, spin-polarised): 74 s on 16 vCPUs (Intel Xeon).", "Together these used 4.1 vCPU-hours."]}}